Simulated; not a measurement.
{"material": "amorphous Lu₀.₈Si₀.₂O₁.₆ on GaAs", "family": "amorphous insulators on silicon, germanium and other cubic channels", "design": {"channel": "GaAs", "host": "Lu", "guest": "Si", "share": 0.2, "nitrogen": 0}, "what": "one periodic stack of amorphous Lu₀.₈Si₀.₂O₁.₆ and GaAs(001), with two interfaces", "formula": "Ga48Lu40As40O92Si10", "method": "A stack is periodic, with two abrupt interfaces on GaAs(001), and has no native oxide, interlayer, hydrogen or fixed charge. Both of the channel's faces end in Ga. The insulator has just enough extra anions to take the electrons of the faces' cut bonds. The insulator was melted and quenched between the faces by the learned potential PET-MAD, with every mass set to 25 u, under restraints that keep the channel whole, its back bonds free of anions, the anions apart and the film unpolarised. Then r²SCAN relaxed it for up to about eight steps at one k-point, with the channel's inner planes held, and lined up the two sides by the potentials at their atoms. The insulator's edges are medians over 6 cells of the glass alone, which PET-MAD quenched and r²SCAN relaxed. They are from PBE0 with 1/ε∞ of exact exchange, in one snapshot of PET-MAD's zero-point and 300 K vibrations. The channel's edges are HSE06's at r²SCAN's lattice, with the valence edge raised as spin–orbit coupling raises r²SCAN's. The code is our DFT code, but for the channel's lattice and spin–orbit shift and the glass's ε∞, which are VASP's.", "check_against_measurements": {"summary": "This method failed its check, against internal photoemission from one group on 12 channels and photoemission from seven groups on silicon. Between channels, a change in the insulator's conduction edge over the channel's valence edge was 0.68 eV off (root mean square), where 0.5 was allowed and predicting no change gives 0.70. A change of insulator was 0.69 eV off for electrons, against 0.64, and 0.87 for holes, against 0.92. Without silica, both were about twice as far off as predicting no change. Against internal photoemission, the conduction edges of insulators other than silica lay 0.5 eV too low on silicon, on average, and 0.5 eV too high on germanium. Barriers for holes were 0.7 eV too high on average, and Al₂O₃'s and HfO₂'s on silicon 0.9 to 2.3 eV too high. Nine of the alloy channels weren't compared, SiGe among them. The channel's gap, which the barrier for electrons subtracts, is unchecked, as are the density, the permittivity and the bonds.", "properties": {}}, "caveats": ["The potential feels no long-range field, and it sets where the ions near the interface end up, and so the interface's dipole. Melting eight pairs again in r²SCAN moved their mean barriers by up to 0.7 eV, and the standard errors leave that out.", "A stack has a gap if r²SCAN gives it over 0.3 eV at its one k-point. The others are averaged in, and the mean is unsound if they are the majority.", "By our own rule, a cell is partly crystallised if its cations' strongest Bragg peak is over half a perfect crystal's. Glassy ones have 0.15 to 0.4 of it, and some lie between.", "The hybrid's gaps of these glasses can miss those of real films by about 2 eV either way. Silica's is 9.9 eV against a measured 8.9 (Afanas'ev and Stesmans, 2000)."], "this_stack": {"electron_barrier_ev": 2.062, "hole_barrier_ev": 2.799, "r2scan_gap_at_one_k_point_ev": 1.614}, "mean_of_all_stacks": {"electron_barrier_ev": 2.01, "hole_barrier_ev": 2.85, "percent_with_a_gap": 100.0}, "partly_crystallised": false, "strongest_bragg_peak_of_the_cations": 0.155, "mean_atom_of_the_channel_faces": {"bonds_to_insulator_anions": 2.062, "bonds_to_insulator_cations": 0.0, "bonds_along_the_face": 0.0, "share_with_under_four_bonds": 0.0}, "largest_force_left_ev_angstrom": 0.084, "quench_ps": 13.8, "structure_from_learned_potential": {"lattice_angstrom": [[11.336, 0.0, 0.0], [0.0, 11.336, 0.0], [0.0, 0.0, 30.907]], "sites_fractional": [["Ga", 0.9943, 0.9812, 0.4658], ["Ga", 0.247, 0.276, 0.4546], ["Ga", 0.9562, 0.4964, 0.4857], ["Ga", 0.2512, 0.755, 0.4531], ["Ga", 0.4772, 0.9715, 0.4544], ["Ga", 0.7446, 0.2763, 0.4669], ["Ga", 0.4795, 0.4758, 0.4587], ["Ga", 0.7714, 0.7717, 0.4586], ["As", 0.1097, 0.3919, 0.4142], ["As", 0.3704, 0.1267, 0.4159], ["As", 0.1196, 0.8777, 0.411], ["As", 0.3764, 0.6197, 0.4126], ["As", 0.6203, 0.3716, 0.4123], ["As", 0.8757, 0.1321, 0.4232], ["As", 0.6293, 0.8743, 0.4104], ["As", 0.8796, 0.617, 0.4189], ["Ga", 0.0023, 0.2514, 0.3699], ["Ga", 0.2492, 0.0016, 0.3669], ["Ga", 0.9979, 0.7447, 0.368], ["Ga", 0.2448, 0.4952, 0.3668], ["Ga", 0.4978, 0.2451, 0.3668], ["Ga", 0.7557, 0.0084, 0.369], ["Ga", 0.5026, 0.7476, 0.3663], ["Ga", 0.7512, 0.5013, 0.3687], ["As", 0.125, 0.125, 0.3209], ["As", 0.375, 0.375, 0.3209], ["As", 0.125, 0.625, 0.3209], ["As", 0.375, 0.875, 0.3209], ["As", 0.625, 0.125, 0.3209], ["As", 0.875, 0.375, 0.3209], ["As", 0.625, 0.625, 0.3209], ["As", 0.875, 0.875, 0.3209], ["Ga", 0.0, 0.0, 0.2751], ["Ga", 0.25, 0.25, 0.2751], ["Ga", 0.0, 0.5, 0.2751], ["Ga", 0.25, 0.75, 0.2751], ["Ga", 0.5, 0.0, 0.2751], ["Ga", 0.75, 0.25, 0.2751], ["Ga", 0.5, 0.5, 0.2751], ["Ga", 0.75, 0.75, 0.2751], ["As", 0.125, 0.375, 0.2292], ["As", 0.375, 0.125, 0.2292], ["As", 0.125, 0.875, 0.2292], ["As", 0.375, 0.625, 0.2292], ["As", 0.625, 0.375, 0.2292], ["As", 0.875, 0.125, 0.2292], ["As", 0.625, 0.875, 0.2292], ["As", 0.875, 0.625, 0.2292], ["Ga", 0.0, 0.25, 0.1834], ["Ga", 0.25, 0.0, 0.1834], ["Ga", 0.0, 0.75, 0.1834], ["Ga", 0.25, 0.5, 0.1834], ["Ga", 0.5, 0.25, 0.1834], ["Ga", 0.75, 0.0, 0.1834], ["Ga", 0.5, 0.75, 0.1834], ["Ga", 0.75, 0.5, 0.1834], ["As", 0.125, 0.125, 0.1375], ["As", 0.375, 0.375, 0.1375], ["As", 0.125, 0.625, 0.1375], ["As", 0.375, 0.875, 0.1375], ["As", 0.625, 0.125, 0.1375], ["As", 0.875, 0.375, 0.1375], ["As", 0.625, 0.625, 0.1375], ["As", 0.875, 0.875, 0.1375], ["Ga", 0.9993, 0.0004, 0.0916], ["Ga", 0.2449, 0.2549, 0.0922], ["Ga", 0.9999, 0.4993, 0.0917], ["Ga", 0.2503, 0.7513, 0.092], ["Ga", 0.502, 0.9991, 0.0915], ["Ga", 0.7522, 0.2484, 0.0882], ["Ga", 0.5088, 0.4921, 0.0917], ["Ga", 0.7442, 0.7528, 0.0929], ["As", 0.1127, 0.3689, 0.0433], ["As", 0.381, 0.1369, 0.0499], ["As", 0.13, 0.8802, 0.0452], ["As", 0.3775, 0.6163, 0.0495], ["As", 0.6302, 0.378, 0.0373], ["As", 0.8742, 0.1151, 0.0414], ["As", 0.6079, 0.8559, 0.0444], ["As", 0.8754, 0.6332, 0.0488], ["Ga", 0.0285, 0.2094, 0.9937], ["Ga", 0.2547, 0.0202, 0.0039], ["Ga", 0.9761, 0.7772, 0.004], ["Ga", 0.2571, 0.489, 0.0056], ["Ga", 0.4642, 0.2779, 0.9971], ["Ga", 0.7496, 0.96, 0.0023], ["Ga", 0.5084, 0.6987, 0.9948], ["Ga", 0.7496, 0.5341, 0.9976], ["Lu", 0.5167, 0.5192, 0.8082], ["O", 0.4252, 0.6897, 0.9432], ["O", 0.7382, 0.5311, 0.878], ["O", 0.6355, 0.6752, 0.7177], ["Si", 0.7714, 0.0034, 0.6293], ["Lu", 0.0332, 0.7762, 0.526], ["O", 0.0352, 0.7219, 0.9523], ["O", 0.4968, 0.5048, 0.8786], ["Lu", 0.7283, 0.553, 0.5346], ["O", 0.1686, 0.0744, 0.7319], ["Lu", 0.3148, 0.7003, 0.7411], ["O", 0.2071, 0.585, 0.9606], ["Lu", 0.5521, 0.3033, 0.886], ["O", 0.6178, 0.3151, 0.8236], ["O", 0.0096, 0.437, 0.6543], ["O", 0.148, 0.1343, 0.8879], ["O", 0.9111, 0.999, 0.6307], ["O", 0.5385, 0.8549, 0.8875], ["O", 0.1522, 0.1974, 0.4968], ["O", 0.4776, 0.8512, 0.5824], ["Lu", 0.2134, 0.0747, 0.5507], ["Si", 0.1675, 0.9928, 0.8886], ["Lu", 0.5366, 0.9355, 0.6739], ["Lu", 0.0976, 0.7569, 0.8172], ["O", 0.6444, 0.6843, 0.8203], ["O", 0.9304, 0.7712, 0.7867], ["O", 0.0861, 0.9162, 0.8551], ["O", 0.5592, 0.9503, 0.5056], ["O", 0.7128, 0.0849, 0.6695], ["O", 0.1313, 0.2375, 0.5758], ["O", 0.3107, 0.9709, 0.8844], ["O", 0.3558, 0.9275, 0.9714], ["O", 0.368, 0.2736, 0.8654], ["O", 0.8962, 0.5052, 0.7845], ["O", 0.1757, 0.2659, 0.8132], ["Lu", 0.48, 0.3121, 0.5369], ["O", 0.5977, 0.1095, 0.8742], ["O", 0.6468, 0.469, 0.7592], ["Lu", 0.5365, 0.0342, 0.5645], ["O", 0.392, 0.1359, 0.5423], ["Si", 0.4143, 0.1664, 0.6664], ["O", 0.3519, 0.3999, 0.579], ["O", 0.2571, 0.7034, 0.8802], ["O", 0.3585, 0.4077, 0.7944], ["O", 0.5102, 0.6559, 0.6285], ["O", 0.1806, 0.1539, 0.9799], ["Lu", 0.2402, 0.7804, 0.9457], ["O", 0.6426, 0.6305, 0.9692], ["O", 0.9307, 0.2266, 0.5337], ["O", 0.4207, 0.8418, 0.719], ["O", 0.2825, 0.2186, 0.6635], ["Lu", 0.0337, 0.2667, 0.8606], ["O", 0.3719, 0.8493, 0.4755], ["O", 0.4552, 0.1994, 0.9433], ["O", 0.3803, 0.1808, 0.7857], ["O", 0.6633, 0.0304, 0.9583], ["O", 0.9307, 0.4138, 0.8811], ["Lu", 0.0744, 0.2212, 0.7534], ["O", 0.9986, 0.6671, 0.8678], ["O", 0.0772, 0.4104, 0.5148], ["O", 0.9289, 0.6088, 0.5314], ["O", 0.6008, 0.3382, 0.5916], ["Lu", 0.1958, 0.3707, 0.6243], ["O", 0.7031, 0.9853, 0.7982], ["O", 0.489, 0.2898, 0.6773], ["O", 0.0692, 0.761, 0.5954], ["Si", 0.1676, 0.8312, 0.6249], ["O", 0.3144, 0.4688, 0.6637], ["Lu", 0.7791, 0.0325, 0.7372], ["Lu", 0.485, 0.0084, 0.9267], ["Lu", 0.0412, 0.5495, 0.9194], ["O", 0.8565, 0.4969, 0.9522], ["O", 0.1234, 0.8424, 0.6748], ["Lu", 0.7173, 0.6861, 0.6527], ["O", 0.7808, 0.7779, 0.8845], ["O", 0.6801, 0.7116, 0.5042], ["O", 0.1251, 0.9328, 0.9341], ["Lu", 0.4786, 0.4576, 0.6285], ["Si", 0.0632, 0.2719, 0.53], ["O", 0.8956, 0.8542, 0.4847], ["Lu", 0.5688, 0.1319, 0.8008], ["Si", 0.3181, 0.2821, 0.8157], ["O", 0.174, 0.6774, 0.4984], ["O", 0.9344, 0.2342, 0.802], ["O", 0.3511, 0.3828, 0.485], ["O", 0.8559, 0.0173, 0.8898], ["Si", 0.4136, 0.7299, 0.6004], ["O", 0.9467, 0.9733, 0.7202], ["O", 0.9581, 0.2283, 0.9415], ["Si", 0.5907, 0.5408, 0.7192], ["Lu", 0.3309, 0.3756, 0.7207], ["Lu", 0.9481, 0.8496, 0.9073], ["O", 0.4481, 0.5376, 0.7293], ["O", 0.2952, 0.7624, 0.6274], ["Lu", 0.5049, 0.772, 0.5158], ["Lu", 0.7847, 0.3472, 0.7829], ["Lu", 0.5815, 0.8103, 0.7699], ["O", 0.8286, 0.2914, 0.6334], ["O", 0.7006, 0.8746, 0.6333], ["Lu", 0.9847, 0.7918, 0.7202], ["O", 0.6337, 0.4797, 0.6742], ["O", 0.3827, 0.6597, 0.5559], ["Lu", 0.6169, 0.6748, 0.8973], ["Lu", 0.7684, 0.2442, 0.5677], ["O", 0.6497, 0.2254, 0.5129], ["O", 0.5492, 0.4934, 0.5129], ["O", 0.1395, 0.5223, 0.5888], ["Lu", 0.0046, 0.5147, 0.729], ["O", 0.7183, 0.0696, 0.5857], ["O", 0.4238, 0.6854, 0.7969], ["O", 0.4716, 0.9523, 0.801], ["O", 0.78, 0.5869, 0.5997], ["Lu", 0.264, 0.2516, 0.9254], ["O", 0.8722, 0.8795, 0.9761], ["O", 0.7255, 0.3223, 0.9165], ["O", 0.25, 0.8405, 0.7871], ["O", 0.8607, 0.3567, 0.7128], ["O", 0.9041, 0.6616, 0.6785], ["O", 0.4429, 0.0795, 0.7076], ["Lu", 0.8347, 0.646, 0.827], ["Lu", 0.3262, 0.9986, 0.7551], ["O", 0.0179, 0.2159, 0.6808], ["Lu", 0.6807, 0.2784, 0.6814], ["O", 0.1217, 0.6607, 0.7471], ["Lu", 0.7934, 0.146, 0.9296], ["Lu", 0.3301, 0.5413, 0.9078], ["O", 0.3554, 0.3902, 0.9709], ["Lu", 0.3788, 0.8285, 0.8427], ["O", 0.1444, 0.3864, 0.7329], ["Si", 0.8086, 0.4371, 0.9067], ["Lu", 0.9729, 0.5907, 0.6094], ["Si", 0.9312, 0.322, 0.6678], ["Lu", 0.066, 0.0355, 0.67], ["O", 0.1745, 0.4076, 0.9012], ["O", 0.1834, 0.9677, 0.6092], ["O", 0.6642, 0.9012, 0.7197], ["O", 0.8133, 0.4115, 0.4974], ["O", 0.6893, 0.2021, 0.7473], ["O", 0.0927, 0.9591, 0.5147], ["Lu", 0.7018, 0.9406, 0.8628], ["O", 0.4704, 0.0833, 0.6289], ["Lu", 0.2491, 0.5237, 0.5355]]}, "structure_after_r2scan": {"lattice_angstrom": [[11.336, 0.0, 0.0], [0.0, 11.336, 0.0], [0.0, 0.0, 30.907]], "sites_fractional": [["Ga", 0.9938, 0.9905, 0.4652], ["Ga", 0.2455, 0.2832, 0.4529], ["Ga", 0.9428, 0.5106, 0.4897], ["Ga", 0.2471, 0.7601, 0.4522], ["Ga", 0.4769, 0.9705, 0.4535], ["Ga", 0.7365, 0.287, 0.4682], ["Ga", 0.4692, 0.4936, 0.4547], ["Ga", 0.7675, 0.7799, 0.4615], ["As", 0.1084, 0.3956, 0.4119], ["As", 0.3687, 0.1282, 0.4165], ["As", 0.1162, 0.8836, 0.4105], ["As", 0.3651, 0.6269, 0.408], ["As", 0.6147, 0.3794, 0.4126], ["As", 0.8722, 0.1399, 0.4238], ["As", 0.6296, 0.8765, 0.4098], ["As", 0.8744, 0.6223, 0.4212], ["Ga", 0.0023, 0.252, 0.3697], ["Ga", 0.2499, 0.0029, 0.3669], ["Ga", 0.9971, 0.7445, 0.369], ["Ga", 0.243, 0.4935, 0.3648], ["Ga", 0.4974, 0.2453, 0.3675], ["Ga", 0.7569, 0.0104, 0.3694], ["Ga", 0.5029, 0.7497, 0.3659], ["Ga", 0.7519, 0.503, 0.3695], ["As", 0.125, 0.125, 0.3209], ["As", 0.375, 0.375, 0.3209], ["As", 0.125, 0.625, 0.3209], ["As", 0.375, 0.875, 0.3209], ["As", 0.625, 0.125, 0.3209], ["As", 0.875, 0.375, 0.3209], ["As", 0.625, 0.625, 0.3209], ["As", 0.875, 0.875, 0.3209], ["Ga", 0.0, 0.0, 0.2751], ["Ga", 0.25, 0.25, 0.2751], ["Ga", 0.0, 0.5, 0.2751], ["Ga", 0.25, 0.75, 0.2751], ["Ga", 0.5, 0.0, 0.2751], ["Ga", 0.75, 0.25, 0.2751], ["Ga", 0.5, 0.5, 0.2751], ["Ga", 0.75, 0.75, 0.2751], ["As", 0.125, 0.375, 0.2292], ["As", 0.375, 0.125, 0.2292], ["As", 0.125, 0.875, 0.2292], ["As", 0.375, 0.625, 0.2292], ["As", 0.625, 0.375, 0.2292], ["As", 0.875, 0.125, 0.2292], ["As", 0.625, 0.875, 0.2292], ["As", 0.875, 0.625, 0.2292], ["Ga", 0.0, 0.25, 0.1834], ["Ga", 0.25, 0.0, 0.1834], ["Ga", 0.0, 0.75, 0.1834], ["Ga", 0.25, 0.5, 0.1834], ["Ga", 0.5, 0.25, 0.1834], ["Ga", 0.75, 0.0, 0.1834], ["Ga", 0.5, 0.75, 0.1834], ["Ga", 0.75, 0.5, 0.1834], ["As", 0.125, 0.125, 0.1375], ["As", 0.375, 0.375, 0.1375], ["As", 0.125, 0.625, 0.1375], ["As", 0.375, 0.875, 0.1375], ["As", 0.625, 0.125, 0.1375], ["As", 0.875, 0.375, 0.1375], ["As", 0.625, 0.625, 0.1375], ["As", 0.875, 0.875, 0.1375], ["Ga", 0.998, 0.0018, 0.0912], ["Ga", 0.2461, 0.254, 0.0917], ["Ga", 0.0004, 0.4986, 0.0913], ["Ga", 0.2497, 0.752, 0.092], ["Ga", 0.5029, 0.9984, 0.0912], ["Ga", 0.7514, 0.2492, 0.0875], ["Ga", 0.5073, 0.4936, 0.0913], ["Ga", 0.7446, 0.7522, 0.0926], ["As", 0.1147, 0.3695, 0.0422], ["As", 0.3821, 0.1355, 0.0491], ["As", 0.1295, 0.8815, 0.0456], ["As", 0.377, 0.6189, 0.0485], ["As", 0.6296, 0.3795, 0.0367], ["As", 0.8729, 0.1164, 0.0397], ["As", 0.607, 0.854, 0.0437], ["As", 0.8769, 0.6337, 0.0485], ["Ga", 0.0318, 0.2116, 0.9928], ["Ga", 0.255, 0.0174, 0.0034], ["Ga", 0.9776, 0.7787, 0.0041], ["Ga", 0.2595, 0.49, 0.0043], ["Ga", 0.4645, 0.277, 0.9966], ["Ga", 0.7485, 0.9578, 0.0015], ["Ga", 0.5072, 0.698, 0.9928], ["Ga", 0.7497, 0.5363, 0.9976], ["Lu", 0.5234, 0.5183, 0.8061], ["O", 0.4272, 0.6877, 0.9403], ["O", 0.7371, 0.5313, 0.8787], ["O", 0.6469, 0.6699, 0.7215], ["Si", 0.7639, 0.0295, 0.6288], ["Lu", 0.0321, 0.7867, 0.5259], ["O", 0.0372, 0.7223, 0.9527], ["O", 0.4974, 0.5087, 0.8762], ["Lu", 0.7122, 0.5618, 0.5417], ["O", 0.1676, 0.0942, 0.7307], ["Lu", 0.3189, 0.7071, 0.7397], ["O", 0.2107, 0.5845, 0.9587], ["Lu", 0.5525, 0.3062, 0.8863], ["O", 0.6177, 0.3218, 0.8241], ["O", 0.9942, 0.4621, 0.6574], ["O", 0.1556, 0.134, 0.8867], ["O", 0.9037, 0.0235, 0.6316], ["O", 0.5396, 0.8554, 0.8849], ["O", 0.1464, 0.2086, 0.4948], ["O", 0.4713, 0.8656, 0.5803], ["Lu", 0.2148, 0.0909, 0.5489], ["Si", 0.1693, 0.9924, 0.889], ["Lu", 0.5309, 0.9459, 0.6715], ["Lu", 0.1048, 0.7549, 0.8192], ["O", 0.6472, 0.6771, 0.8178], ["O", 0.9366, 0.7739, 0.7885], ["O", 0.0873, 0.9165, 0.8555], ["O", 0.5579, 0.951, 0.5044], ["O", 0.7049, 0.1004, 0.6715], ["O", 0.136, 0.2563, 0.5731], ["O", 0.3116, 0.9658, 0.8846], ["O", 0.357, 0.9242, 0.9709], ["O", 0.3657, 0.2882, 0.8657], ["O", 0.8907, 0.5091, 0.7835], ["O", 0.1755, 0.2752, 0.8122], ["Lu", 0.4746, 0.3328, 0.5336], ["O", 0.5936, 0.1106, 0.8721], ["O", 0.6448, 0.4452, 0.7514], ["Lu", 0.5393, 0.0472, 0.561], ["O", 0.3941, 0.1523, 0.5401], ["Si", 0.418, 0.1784, 0.6644], ["O", 0.3514, 0.4088, 0.5788], ["O", 0.2556, 0.7018, 0.8765], ["O", 0.363, 0.4081, 0.7915], ["O", 0.5093, 0.6845, 0.6334], ["O", 0.1824, 0.1519, 0.9793], ["Lu", 0.2427, 0.779, 0.9439], ["O", 0.6429, 0.6304, 0.968], ["O", 0.9291, 0.2431, 0.5346], ["O", 0.421, 0.8507, 0.7173], ["O", 0.2873, 0.2342, 0.6641], ["Lu", 0.0384, 0.2703, 0.8635], ["O", 0.3747, 0.846, 0.473], ["O", 0.4555, 0.1981, 0.9424], ["O", 0.3794, 0.178, 0.7893], ["O", 0.6639, 0.0255, 0.9561], ["O", 0.9288, 0.4165, 0.8803], ["Lu", 0.0682, 0.2355, 0.7542], ["O", 0.9987, 0.6681, 0.8691], ["O", 0.0729, 0.4244, 0.5121], ["O", 0.9244, 0.6212, 0.5346], ["O", 0.6137, 0.4076, 0.5777], ["Lu", 0.1858, 0.3781, 0.627], ["O", 0.699, 0.9723, 0.796], ["O", 0.4967, 0.3003, 0.6717], ["O", 0.0711, 0.7778, 0.5956], ["Si", 0.1659, 0.8516, 0.6251], ["O", 0.3114, 0.4839, 0.6625], ["Lu", 0.7741, 0.0309, 0.7356], ["Lu", 0.4854, 0.0063, 0.9265], ["Lu", 0.0394, 0.5493, 0.9209], ["O", 0.8573, 0.4959, 0.9526], ["O", 0.122, 0.8634, 0.6748], ["Lu", 0.7208, 0.7212, 0.6577], ["O", 0.7802, 0.7791, 0.8836], ["O", 0.6816, 0.7233, 0.5079], ["O", 0.1261, 0.9335, 0.9345], ["Lu", 0.4771, 0.4833, 0.6261], ["Si", 0.0618, 0.2867, 0.5285], ["O", 0.8961, 0.8633, 0.4837], ["Lu", 0.5666, 0.1302, 0.8017], ["Si", 0.3183, 0.2875, 0.8155], ["O", 0.175, 0.6875, 0.4996], ["O", 0.9365, 0.2391, 0.8059], ["O", 0.3487, 0.392, 0.4824], ["O", 0.8576, 0.0202, 0.8903], ["Si", 0.4118, 0.7495, 0.6028], ["O", 0.9479, 0.9933, 0.7211], ["O", 0.9663, 0.2306, 0.9392], ["Si", 0.5943, 0.5398, 0.7165], ["Lu", 0.3291, 0.3854, 0.7183], ["Lu", 0.9481, 0.8492, 0.9076], ["O", 0.4524, 0.5438, 0.7274], ["O", 0.2938, 0.7859, 0.6291], ["Lu", 0.5009, 0.7674, 0.5162], ["Lu", 0.788, 0.3464, 0.7873], ["Lu", 0.5868, 0.8119, 0.7686], ["O", 0.818, 0.3107, 0.6361], ["O", 0.6927, 0.9019, 0.6282], ["Lu", 0.9932, 0.81, 0.7231], ["O", 0.6332, 0.4884, 0.67], ["O", 0.38, 0.6641, 0.5622], ["Lu", 0.6137, 0.6736, 0.8967], ["Lu", 0.7663, 0.2751, 0.5667], ["O", 0.6423, 0.233, 0.5138], ["O", 0.5285, 0.5353, 0.5077], ["O", 0.1298, 0.5284, 0.5898], ["Lu", 0.0045, 0.5277, 0.7294], ["O", 0.7123, 0.1033, 0.5868], ["O", 0.4269, 0.6887, 0.7952], ["O", 0.4702, 0.955, 0.7982], ["O", 0.7783, 0.6234, 0.6036], ["Lu", 0.2658, 0.2532, 0.9265], ["O", 0.8723, 0.8785, 0.9755], ["O", 0.7278, 0.3202, 0.9168], ["O", 0.2497, 0.8472, 0.7858], ["O", 0.8791, 0.3388, 0.7169], ["O", 0.9076, 0.6886, 0.6807], ["O", 0.4442, 0.0923, 0.7065], ["Lu", 0.8372, 0.6491, 0.8277], ["Lu", 0.3234, 0.0073, 0.7537], ["O", 0.0379, 0.2424, 0.6668], ["Lu", 0.6817, 0.2925, 0.6896], ["O", 0.1256, 0.6686, 0.7466], ["Lu", 0.8, 0.1461, 0.9324], ["Lu", 0.3277, 0.5388, 0.904], ["O", 0.3578, 0.3902, 0.9704], ["Lu", 0.3815, 0.8318, 0.8405], ["O", 0.143, 0.3977, 0.7313], ["Si", 0.8084, 0.4371, 0.9071], ["Lu", 0.9683, 0.6133, 0.6116], ["Si", 0.9308, 0.335, 0.6668], ["Lu", 0.0634, 0.0545, 0.6686], ["O", 0.1703, 0.4063, 0.9013], ["O", 0.1779, 0.9879, 0.6085], ["O", 0.6703, 0.8902, 0.7131], ["O", 0.8005, 0.4227, 0.5021], ["O", 0.6934, 0.1991, 0.7519], ["O", 0.0945, 0.9697, 0.5135], ["Lu", 0.7043, 0.9431, 0.8629], ["O", 0.4648, 0.0917, 0.6264], ["Lu", 0.2436, 0.533, 0.538]]}, "definitions": "The barrier for holes is the channel's valence edge less the insulator's, and that for electrons is the insulator's conduction edge less the channel's. By our own rule, the glass's valence edge passes over one filled level for every 20 anions, which in oxides usually puts it 0.2 to 0.7 eV under the highest, and with nitrogen can put it further. Its conduction edge passes over up to as many empty levels that are spread over fewer than ten atoms.", "run_times": ["r²SCAN and HSE06 on the channel's crystal in our DFT code (8 atoms): 46 s on 16 vCPUs (Intel Xeon).", "melt, quench and vibrations of the glass with PET-MAD, 6 runs (104 atoms): 1,004 to 2,505 s each on 4 vCPUs (AMD EPYC, Intel Xeon).", "r²SCAN relaxation of the glass in our DFT code, 6 runs (104 atoms): 158 to 762 s each on 16 vCPUs (AMD EPYC, Intel Xeon).", "levels of the glass in our DFT code, once with HSE06 and twice with dielectric-dependent PBE0, 6 runs (104 atoms): 435 to 1,070 s each on 16 vCPUs (AMD EPYC, Intel Xeon).", "melt and quench of the insulator on the channel with PET-MAD, 10 runs (230 atoms): 577 to 2,145 s each on 16 vCPUs (AMD EPYC, Intel Xeon).", "r²SCAN relaxation of the stack in our DFT code, 10 runs (230 atoms): 329 to 894 s each on 16 vCPUs (AMD EPYC, Intel Xeon)."]}